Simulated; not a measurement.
{"formula": "C24H8", "space_group": "Cmc2_1", "property": "effective masses", "method": {"name": "r²SCAN+rVV10 without spin–orbit coupling or phonons, as the bare bands' conductivity masses, averaged over each edge's carriers at 300 K", "program": "The DFT code and BoltzTraP2 26.3.1"}, "notes": ["A carrier's mass is the harmonic mean over directions.", "The distance to the next band is the least at one k-point, among the states within 0.1 eV of the edge.", "Coordinates of k are in the reciprocal axes of the conventional cell."], "caution": "The crystal's structure or ground state is in some doubt; see the notes after the results.", "structure": {"cell": {"a": 20.834, "b": 8.041, "c": 9.441}, "sites": [["C", "8b", 0.0327, 0.1206, 0], ["C", "8b", 0.0327, 0.3557, 0.4885], ["C", "8b", 0.0712, 0.1202, 0.1201], ["C", "8b", 0.071, 0.462, 0.4091], ["C", "8b", 0.1081, 0.118, 0.2212], ["C", "8b", 0.1077, 0.4494, 0.8413], ["C", "8b", 0.1492, 0.1123, 0.3299], ["C", "8b", 0.149, 0.3512, 0.7721], ["C", "8b", 0.1884, 0.2621, 0.7127], ["C", "8b", 0.188, 0.1043, 0.427], ["C", "8b", 0.2364, 0.1606, 0.6581], ["C", "8b", 0.2361, 0.0876, 0.5279], ["H", "8b", 0.0572, 0.1193, 0.8984], ["H", "8b", 0.0575, 0.266, 0.5551], ["H", "8b", 0.2225, 0.3619, 0.2263], ["H", "8b", 0.2229, 0.4895, -0.0003]], "relaxed_in": "r²SCAN+rVV10", "starting_structure": "a measured one from the Crystallography Open Database"}, "values": {"electron_mass_mₑ": 7.2, "electron_masses_by_direction_mₑ": {"along c": 5.5, "along a": 7.5, "along b": 9.9}, "electron_density_of_states_mass_mₑ": 9.2, "effective_density_of_conduction_states_at_300_K_per_cm3": 7e+20, "conduction_bottom_at": "near k = (0, 0.56, 0.22)", "distance_to_the_next_conduction_band_eV": 0.0, "hole_mass_mₑ": 4.1, "hole_masses_by_direction_mₑ": {"along c": 2.3, "along a": 6.7, "along b": 6.8}, "hole_density_of_states_mass_mₑ": 7.5, "effective_density_of_valence_states_at_300_K_per_cm3": 5.2e+20, "valence_top_at": "near k = (1, 0.37, 0.4)", "distance_to_the_next_valence_band_eV": 0.0}, "ground_state": {"method": "r²SCAN+rVV10", "program": "dft", "energy_above_hull_meV_per_atom": 692, "magnetic_order": "none"}, "notes_on_the_results": {"notes": ["The remaining notes are on the crystal's structure and ground state.", "Another structure of this formula, one from the Materials Project in space group P2_1/m, whose strongest bonds, judged by their lengths, form chains, lies 563 meV per atom below the crystal.", "In our tests on crystals of molecules, so narrow a gap in r²SCAN+rVV10 was typically 25 to 40% narrower than HSE06's, which may itself be too narrow."], "on_the_method": {"known_error": "We have no test on crystals of molecules or on bands as narrow as its electrons' and holes', whose masses depend strongly on the functional, and whose real carriers often hop as small polarons."}}, "run_times": {"this_property": ["r²SCAN+rVV10 single point with band energies, 7 runs (64 atoms, 3×3×3 k-mesh): from 10 s (bands at 2 k-points) to 2.5 min (bands at 320 k-points) on 16 vCPUs, summing to 8.5 min.", "BoltzTraP2, band interpolation and Boltzmann transport (64 atoms, 4 bands, 318 irreducible k-points): 3 s on 4 vCPUs (AMD EPYC).", "Together these used 2.3 vCPU-hours."]}}